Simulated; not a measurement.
{"formula": "YPuO2Te", "space_group": "I4mm", "property": "relaxed structure and formation energy", "method": {"name": "r²SCAN", "program": "dft", "known_error": "On compounds of Pa to Cm in our tests, with or without rVV10, it missed over 50 measured formation enthalpies by 0.07 to 0.08 eV per atom and 147 volumes by 2.2% on average."}, "notes": ["A learned potential took the relaxation's first steps, and DFT finished it. No distortion of lower symmetry was looked for, except any that an order of spins or orbitals brings, so the crystal may be unstable against one.", "The values with spin–orbit coupling rest on a further run, with no atom moved and the spins started along c. All the others leave it out. With Pa to Cm we haven't tested the coupling's effect on the formation energy against measurement, and it can differ much between functionals and between programs.", "The hull is built from a list of measured and predicted phases of these elements, in the same method. Most of those were relaxed by a learned potential and then loosely by DFT, which in a few left the potential's cell as it was.", "In our tests the cohesive energies of 22 transition metals missed by 0.4 eV per atom on average, and a compound carries its elements' errors in proportion.", "In our tests the cohesive energies of Th to Cm missed by up to 1 eV per atom.", "The density takes Pu's mass number as 244.", "Our list of phases has no other structure of this formula, so none was compared.", "A partly filled 5f shell has several states in r²SCAN, and a calculation can end in one that is up to 0.1 eV per atom above the lowest, with another gap and another ranking of the magnetic orders.", "The moments on plutonium are the spins alone, without the orbital moment, which opposes the spin and is usually as large or larger. The real moments on plutonium, and their order, may be quite different, or they may vanish. With five 5f electrons plutonium's real moment is about 1 μB at most, and with six it is zero, so a larger spin here doesn't mean a larger real moment.", "Plutonium has no stable isotope, so this crystal is radioactive.", "r²SCAN can choose the wrong magnetic order, or give one to a crystal that really has none."], "caution": "Some of these results are doubtful; see the notes after them.", "values": {"formation_energy_eV_per_atom": -3.079, "energy_above_hull_meV_per_atom": 4, "cohesive_energy_eV_per_atom": 6.14, "band_gap_eV": 0.34, "gap_is_direct": false, "least_direct_gap_eV": 0.36, "density_g_per_cm3": 8.24, "volume_Å3_per_atom": 19.86, "magnetic_order": "ferromagnetic", "kind_of_order_is_decided_in_this_method": false, "net_moment_μB_per_formula_unit": 5.0, "formation_energy_with_spin_orbit_eV_per_atom": -3.069, "band_gap_with_spin_orbit_eV": 0.28, "dimensions_of_bonding": 3, "is_polar": true, "nearest_neighbours_Å": {"Y–O": 2.25, "Pu–O": 2.32, "Pu–Te": 3.45}, "neighbours": {"Y": "4 O at 2.25 Å and 4 Te at 3.45 Å [YO₄Te₄ square antiprism]", "Pu": "4 O at 2.32 Å and 4 Te at 3.45 Å [PuO₄Te₄ square antiprism]", "O": "2 Y at 2.25 Å and 2 Pu at 2.32 Å", "Te": "4 Pu at 3.45 Å and 4 Y at 3.45 Å"}, "shortest_distances_of_other_pairs_Å": {"Y–Pu": 3.62, "Y–Y": 3.96, "Pu–Pu": 3.96}, "lowest_mixture_of_other_formulas": [{"formula": "Pu2O2Te", "space_group": "I4/mmm", "share_of_atoms": 0.5, "formation_energy_eV_per_atom": -2.911, "structure_is_from": "the Materials Project"}, {"formula": "Y2O2Te", "space_group": "I4/mmm", "share_of_atoms": 0.5, "formation_energy_eV_per_atom": -3.255, "structure_is_from": "the Materials Project"}], "energy_above_that_mixture_meV_per_atom": 4}, "structure": {"cell": {"a": 3.964, "c": 12.64}, "sites": [["Y", "2a", 0, 0, 0], ["Pu", "2a", 0, 0, 0.3191], ["O", "4b", 0, 0.5, 0.4152], ["Te", "2a", 0, 0, 0.6598]], "relaxed_in": "r²SCAN", "before_relaxation": {"source": "a calculated one from the Alexandria database", "space_group": "I4mm", "cell": {"a": 3.948, "c": 12.673}, "sites": [["Y", "2a", 0, 0, 0], ["Pu", "2a", 0, 0, 0.3169], ["O", "4b", 0, 0.5, 0.4143], ["Te", "2a", 0, 0, 0.6627]]}}, "notes_on_the_results": {"notes": ["Opposed spins lay about as low or lower in the rougher runs, and that order may not have been relaxed in the structure by which parallel spins then gained, so the kind of order isn't decided.", "Through its 4 O and 4 Te, Y shares faces with 4 Y and 1 Pu, edges with 8 Pu, and corners with 4 Y and 4 Pu. Through its 4 O and 4 Te, Pu shares faces with 1 Y and 4 Pu, edges with 8 Y, and corners with 4 Y and 4 Pu.", "The formation energy is relative to hcp Y (ferromagnetic in r²SCAN, unlike the real metal; the moments lower that metal by about 40 meV per Y atom), distorted δ-Pu (not its usual form, antiferromagnetic in r²SCAN, unlike the real metal), O₂ molecules and trigonal Te.", "A distortion to a lower symmetry strains the crystal by up to 0.5% and shifts atoms by up to 0.06 Å, which is averaged out in the structure that is given. Before that averaging, Pu has 4 O (1 at 2.28, 2 at 2.32 and 1 at 2.37 Å).", "The band gap is indirect, from a point near k = (0.18, 0, 0.93) to a point near k = (0.07, 0, 0.59). At their nearest, the two edges' k-points lie 0.29 Å⁻¹ apart. Both edges of the gap belong to the majority spin. The least direct gap within one spin lies at Γ. r²SCAN puts the filled 5f levels of plutonium too high and the empty ones too low, so the real gap may be much wider than r²SCAN's, as it was by 1.5 to 2 eV in our tests of three dioxides. Here k is in the reciprocal axes of the conventional cell.", "Spin–orbit coupling changes the gap by at most a third, and on average narrows the direct gaps by under a third of the least one, so the bands are taken not to be inverted by it."]}, "run_times": {"relaxation_and_ground_state": ["The learned potential PET-OMat, first guess at the structure, which DFT may not use (5 atoms): 8 s on 4 vCPUs (AMD EPYC).", "r²SCAN single point, 12 runs (spin-polarised): from 21 s (5 atoms, 100 k-points) to 9.7 min (10 atoms, 144 k-points, light settings) on 4 vCPUs (Intel Xeon), summing to 23 min.", "r²SCAN single point (20 atoms, 128 k-points, spin-polarised, light settings): 15 min on 32 vCPUs (Intel Xeon).", "r²SCAN single point, 3 runs (spin-polarised): from 58 s (10 atoms, 288 k-points) to 5.2 min (20 atoms, 144 k-points) on 16 vCPUs (Intel Xeon), summing to 7.9 min.", "r²SCAN relaxation (5 atoms, 243 k-points, spin-polarised, 7 steps): 2.7 min on 4 vCPUs (Intel Xeon).", "r²SCAN relaxation (20 atoms, 64 k-points, spin-polarised, 9 steps): 35 min on 32 vCPUs (Intel Xeon).", "r²SCAN relaxation (10 atoms, 120 k-points, spin-polarised, 9 steps): 3.8 min on 16 vCPUs (Intel Xeon).", "r²SCAN relaxation, with its SCF unconverged (20 atoms, 64 k-points, spin-polarised): 5.8 min on 16 vCPUs (Intel Xeon).", "r²SCAN single point with band energies (5 atoms, 392 k-points, bands at 341 k-points, spin-polarised): 62 s on 16 vCPUs (Intel Xeon).", "r²SCAN single point with band energies, 2 runs (5 atoms, spin-polarised): 88 s (135 k-points, bands at 19 k-points) and 3.1 min (392 k-points, bands at 65 k-points) on 4 vCPUs (Intel Xeon).", "r²SCAN+SOC single point with band energies (5 atoms, 135 k-points, bands at 19 k-points): 5.6 min on 4 vCPUs (Intel Xeon).", "r²SCAN+SOC single point with band energies (5 atoms, 135 k-points, with a search for the band edges over many further k-points): 3.0 min on 16 vCPUs (Intel Xeon).", "Together these used 35 vCPU-hours."]}}